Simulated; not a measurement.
{"formula": "BaCa3Ir", "space_group": "Pm-3m", "property": "orbital make-up of the electronic states", "method": {"name": "r²SCAN, with Löwdin's projections of the states", "program": "our DFT code", "known_error": "In our tests on 61 crystals, our DFT code and VASP agreed within 0.05 eV on a centre and 1 point on a share nine times in ten, but another choice of orbitals often changes a share by 10 to 60% of itself, and typically moves a centre by 0.1 eV, or by 0.3 for an early metal's d and 0.7 for a metal's p."}, "notes": ["Our DFT code projects the states on free atoms' orbitals, made orthogonal by Löwdin's method, and our own script averages over energy, so counts and shares are approximate.", "The values leave out spin–orbit coupling.", "The remaining notes are on the crystal's structure and ground state.", "r²SCAN can give a metal moments that are too large, or that the real one lacks, and can choose the wrong order."], "caution": "Some of these results are doubtful; see the notes after them.", "structure": {"cell": {"a": 5.688}, "sites": [["Ba", "1a", 0, 0, 0], ["Ca", "3c", 0, 0.5, 0.5], ["Ir", "1b", 0.5, 0.5, 0.5]], "relaxed_in": "r²SCAN", "starting_structure": "a calculated one from the Alexandria database"}, "values": {"filled_shells": null, "shares_at_the_fermi_level_percent": null}, "ground_state": {"method": "r²SCAN", "program": "our DFT code", "energy_above_hull_meV_per_atom": 63, "magnetic_order": "antiferromagnetic"}, "notes_on_the_results": {"notes": ["A run for this analysis departs from the ground state's: a moment differs by 0.18 μB. So one of the two isn't converged, or they are in different states. For that reason its figures, which follow, don't count as the crystal's values. Filled states per atom, of the shells that this analysis covers, with their centre, and in brackets their mean energies around the 10% and the 90% mark: Ba 5p, 6.0 electrons at −14.68 eV (−14.70 to −14.66); Ir 5d, 8.9 electrons at −1.72 eV (−1.93 to −1.26). Energies are from the Fermi level, and states are counted down to −12 eV, or −17 for Ba 5p. A shell may have gaps between its marks, and a little weight in a distant band can pull either one far out.", "A run for this analysis departs from the ground state's: a moment differs by 0.18 μB. So one of the two isn't converged, or they are in different states. For that reason its figures, which follow, don't count as the crystal's values. States at the Fermi level, per eV and per atom of each element: Ba 5d 0.866, Ca 3d 0.285 and Ir 5d 0.051. So the states there are 37% Ba 5d, 36% Ca 3d, 2% Ir 5d and 25% in other orbitals. The d shells of Ba and Ca are wide enough to take in part of their neighbours' states, so their shares can be too high. All the states, of both spins, per eV and atom: 0.473 at the Fermi level. Below it they average 0.794 over 0.3 eV and 0.793 over 1.5 eV, and above it 0.610 and 0.844. Within 1.5 eV of the Fermi level, and averaged over about 0.1 eV, that density is highest (1.33) at the upper end of that range. It is lowest (0.31) at −0.75 eV.", "The remaining notes are on the crystal's structure and ground state.", "In its magnetic order, a distortion shifts atoms by up to 0.02 Å, which is averaged out in the structure that is given."]}, "run_times": {"this_property": ["Our DFT code, r²SCAN single point with density of states, 8 runs (20 atoms, 432-point k-mesh for the density of states, spin-polarised): from 1.8 min to 3.7 min (both of those: 300 k-points) on 16 vCPUs (AMD EPYC), summing to 22 min.", "Of these, the runs added for the analysis of the shells (methods run: r²SCAN) used 2.8 vCPU-hours.", "Of these, the runs added for the analysis of the Fermi level (methods run: r²SCAN) used 3.0 vCPU-hours.", "A calculation may also rest on runs that weren't added for it."]}}